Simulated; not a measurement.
{"formula": "RbC2N7O6", "space_group": "P-1", "property": "refractive index and optical absorption", "method": {"name": "r²SCAN by independent particles, moved to HSE06's gap, without excitons, local fields, phonons or spin–orbit coupling", "program": "dft", "known_error": "In our tests on 54 crystals with direct gaps over 1.2 eV, it missed the refractive index measured below the gap by 3% on average, while Abbe numbers were about a quarter too high, and absorption near the edge was often only half the measured."}, "notes": ["Local fields, which are strong in a molecule or a molecular ion, would lower the index most along its bonds, and can halve the birefringence, though they hardly changed a carbonate's.", "The onsets share the error of HSE06's gap. In our tests on 150 semiconductors to which it gave 1 to 4 eV, HSE06 missed the measured gap by 0.3 eV on average, and was up to about 1 eV too narrow in ionic ones.", "The remaining notes are on the crystal's structure and ground state.", "The gap in r²SCAN is typically 20 to 30% too narrow, by our tests."], "values": {"refractive_index_at_long_wavelengths": 1.69, "electronic_permittivity": 2.87, "refractive_index_at_589_nm": 1.73, "refractive_index_at_589_nm_by_polarisation": {"at 42° from c": 1.66, "at 20° from b": 1.7, "at 47° from a": 1.81}, "birefringence_at_long_wavelengths": 0.135, "birefringence_at_589_nm": 0.149, "abbe_number": 27, "onset_of_direct_absorption_at_1_per_μm_eV": 4.06, "onset_above_band_gap_eV": 0.16, "onset_of_direct_absorption_at_10_per_μm_eV": 4.37, "direct_absorption_at_589_nm_per_μm": 0, "efficiency_of_an_ideal_solar_cell_0.5_μm_thick_by_direct_absorption_percent": 0.0}, "structure": {"cell": {"a": 5.901, "b": 7.608, "c": 9.955, "alpha": 84.98, "beta": 78.24, "gamma": 88.39}, "sites": [["Rb", "2i", 0.2426, 0.2029, 0.3354], ["C", "2i", 0.3396, 0.2809, 0.777], ["C", "2i", 0.4822, 0.7035, 0.3492], ["N", "2i", 0.1633, 0.1384, 0.7654], ["N", "2i", 0.2077, 0.4527, 0.8146], ["N", "2i", 0.2155, 0.6206, 0.5138], ["N", "2i", 0.2684, 0.7845, 0.5288], ["N", "2i", 0.3468, 0.5657, 0.4001], ["N", "2i", 0.4369, 0.2158, 0.9087], ["N", "2i", 0.437, 0.8411, 0.4254], ["O", "2i", 0.0009, 0.5471, 0.1684], ["O", "2i", 0.0633, 0.1671, 0.671], ["O", "2i", 0.1421, 0.0122, 0.8497], ["O", "2i", 0.3265, 0.2592, 0.0173], ["O", "2i", 0.3307, 0.5728, 0.8265], ["O", "2i", 0.3898, 0.8742, 0.1108]], "relaxed_in": "r²SCAN", "starting_structure": "a measured one from the Crystallography Open Database"}, "ground_state": {"method": "r²SCAN", "program": "dft", "energy_above_hull_meV_per_atom": 732, "magnetic_order": "none"}, "notes_on_the_results": {"notes": ["Every transition is moved up by 1.24 eV, which makes the least direct gap 3.90 eV, as in HSE06. That is also its band gap.", "The transition across r²SCAN's least direct gap, at Γ, is forbidden or nearly so: its Kane energy 2|p|²/m is under 0.01 eV. The first transition at that point whose mean Kane energy is 1 eV or more lies 2.37 eV higher.", "Some polarisation reaches 1 per μm at 3.95 eV, and at 4.36 eV all of them do, a spread of 0.41 eV. The first polarisation lies at 41° from a and the last at 21° from b, 88° apart.", "Up to 11 eV, the mean ε₂, smoothed, has 5 peaks, of which the lowest in energy and the most prominent are 0.89 at 4.5 eV, 4.3 at 6.4 eV, 2.6 at 8.2 eV and 1.1 at 9.3 eV."]}, "run_times": {"this_property": ["HSE06 single point with band energies (32 atoms, 24 k-points, bands at 5 k-points): 39 s on 32 vCPUs (AMD EPYC).", "r²SCAN single point with independent-particle optics, 2 runs (32 atoms, 40 k-points): 20 s (1 k-point for the optics, 50 empty bands) and 3.5 min (94 empty bands) on 16 vCPUs (AMD EPYC).", "Together these used 81 vCPU-minutes."]}}